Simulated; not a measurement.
{"formula": "Li3Y3VS8", "space_group": "R-3m", "property": "magnetic ground state among collinear orders", "method": {"name": "r²SCAN", "program": "dft", "known_error": "On insulators without a U in our tests, it told rightly whether a magnet has a net moment or is an antiferromagnet in 124 of 135, missed measured ordered moments by 0.4 μB on average, and gave an order to 9 of 22 that really have none. Its competing phases and elements may have used any of our builds. Put on one zero, their energies agreed within 0.13 meV per atom in nine of ten, but about one magnetic run in fifty ended in another state."}, "notes": ["The moments are spins alone, and a site's is that within a sphere whose radius is about 0.4 of its atom's shortest bond."], "caution": "Some of these results are doubtful; see the notes after them.", "values": {"magnetic_order": "antiferromagnetic", "kind_of_order_is_decided_in_this_method": false, "net_moment_μB_per_formula_unit": 0.0, "site_moments_μB": {"V": [1.01, -1.01]}, "list_of_orders": [{"order": "parallel spins", "energy_meV_per_magnetic_atom": 0}, {"order": "spins opposed in 1/3 of the V–V pairs at 7.55 Å", "energy_meV_per_magnetic_atom": 0.5}, {"order": "spins opposed in 2/3 of the V–V pairs at 7.55 Å", "energy_meV_per_magnetic_atom": 1.1}, {"order": "the ground state's order (spins opposed in half of the V–V pairs at 7.55 Å)", "energy_meV_per_magnetic_atom": 2.7}, {"order": "spins opposed in all of the V–V pairs at 7.55 Å", "energy_meV_per_magnetic_atom": 105}]}, "structure": {"cell": {"a": 7.653, "c": 18.374}, "sites": [["Li", "9d", 0.5, 0, 0.5], ["Y", "9e", 0.5, 0, 0], ["V", "3a", 0, 0, 0], ["S", "6c", 0, 0, 0.2488], ["S", "18h", 0.1503, 0.8497, 0.0776]], "relaxed_in": "r²SCAN", "starting_structure": "a calculated one from the Alexandria database"}, "ground_state": {"method": "r²SCAN", "program": "dft", "energy_above_hull_meV_per_atom": 59}, "notes_on_the_results": {"notes": ["By their coarse meshes of k-points, the list's energies can be several meV off.", "The magnetic order is undecided, since the states that were compared may fill their orbitals differently. The values are for the one that ends lowest. Spins are opposed in half of the V–V pairs at 7.55 Å and in 2/3 at 7.65 Å. With its spins parallel, the net moment is 1.00 μB per formula unit, which counts the spin outside the spheres too.", "This is the lowest state found from six collinear starts. The list's distances and energies, per V, are from rougher runs with fewer k-points, on the structure relaxed from parallel spins. With the two compared states relaxed and with the full k-points, this state lies 108 meV per V below parallel spins. The list leaves out the state without moments, which lies at +519. In the list, the state at +105 is a metal.", "This order drops a symmetry axis through the V ions, whose partly filled d level can then take a filling of its orbitals that parallel spins may have missed. So its difference from parallel spins may not be a coupling of the spins, and the order is in doubt.", "In its magnetic order, a distortion shifts atoms by up to 0.02 Å, which is averaged out in the structure that is given. Before that averaging, V has 6 S (4 at 2.44 and 2 at 2.47 Å).", "The spins lie far apart for so large a coupling. So the final difference probably comes from a distortion or a state that only one of the orders reached.", "Without a U, the gap in r²SCAN of a compound with moments on an open d shell can be several times too narrow."]}}